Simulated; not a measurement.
{"formula": "Li3Zn2PtO6", "space_group": "C2/m", "property": "relaxed structure and formation energy", "method": {"name": "r²SCAN", "program": "our DFT code", "known_error": "On oxides and halides in our tests, it missed measured formation enthalpies by 0.07 eV per atom and volumes by 1% on average. Its competing phases and elements may have used any of our builds. Put on one zero, their energies agreed within 0.13 meV per atom in nine of ten, but about one magnetic run in fifty ended in another state."}, "notes": ["A learned potential took the relaxation's first steps, and DFT finished it. No distortion of lower symmetry was looked for, except any that an order of spins or orbitals brings, so the crystal may be unstable against one.", "The values with spin–orbit coupling rest on a further run, with no atom moved and the spins started along c. All the others leave it out. In our tests on six compounds, our DFT code and VASP differed by 0.01 eV per atom on average in the coupling's effect on the formation energy.", "The hull is built from a list of measured and predicted phases of these elements, in the same method. Most of those were relaxed by a learned potential and then loosely by DFT, which in a few left the potential's cell as it was.", "In our tests the cohesive energies of 22 transition metals missed by 0.4 eV per atom on average, and a compound carries its elements' errors in proportion.", "The states at the Fermi level are averaged over about 0.1 eV.", "A label such as Li1 counts that element's sites, in the structure's order.", "The formation energy is relative to bcc Li, hcp Zn, fcc Pt and O₂ molecules.", "Our list of phases has no other structure of this formula, so none was compared.", "Without a U, r²SCAN can turn an insulating oxide or halide with moments into a metal.", "r²SCAN can give a metal moments that are too large, or that the real one lacks, and can choose the wrong order."], "values": {"formation_energy_eV_per_atom": -1.528, "energy_above_hull_meV_per_atom": 19, "cohesive_energy_eV_per_atom": 4.06, "band_gap_eV": 0.0, "states_at_fermi_level_per_eV_per_atom": 0.41, "unenhanced_sommerfeld_coefficient_mJ_per_K2_per_mol_of_atoms": 0.96, "density_g_per_cm3": 6.55, "volume_Å3_per_atom": 9.35, "magnetic_order": "ferromagnetic", "kind_of_order_is_decided_in_this_method": true, "net_moment_μB_per_formula_unit": 0.98, "formation_energy_with_spin_orbit_eV_per_atom": -1.54, "band_gap_with_spin_orbit_eV": 0.0, "states_at_fermi_level_with_spin_orbit_per_eV_per_atom": 0.54, "dimensions_of_bonding": 3, "is_polar": false, "nearest_neighbours_Å": {"Pt–O": 1.99, "Zn–O": 2.1, "Li–O": 2.11}, "neighbours": {"Li1": "6 O (4 at 2.11 and 2 at 2.24 Å) [LiO₆ octahedron, angles 86 to 94°]", "Li2": "6 O (2 at 2.11, 2 at 2.12 and 2 at 2.22 Å) [LiO₆ octahedron, angles 85 to 93°]", "Zn": "6 O (4 at 2.10 and 2 at 2.12 Å) [ZnO₆ octahedron, angles 83 to 95°]", "Pt": "6 O (2 at 1.99 and 4 at 2.00 Å) [PtO₆ octahedron]", "O1": "1 Pt at 1.99 Å, 2 Zn at 2.10 Å and 3 Li (2 at 2.11 and 1 at 2.24 Å)", "O2": "1 Pt at 2.00 Å, 2 Zn at 2.10 and 2.12 Å and 3 Li (1 at 2.11, 1 at 2.12 and 1 at 2.22 Å)"}, "shortest_distances_of_other_pairs_Å": {"Li–Zn": 2.94, "Li–Pt": 2.94, "Li–Li": 2.98, "Zn–Pt": 3.0, "Zn–Zn": 3.01}, "lowest_mixture_of_other_formulas": [{"formula": "Li2PtO3", "space_group": "C2", "share_of_atoms": 0.5, "formation_energy_eV_per_atom": -1.495, "structure_is_from": "the Materials Project"}, {"formula": "ZnO", "space_group": "P6_3mc", "share_of_atoms": 0.333, "formation_energy_eV_per_atom": -1.636, "structure_is_from": "the Materials Project"}, {"formula": "Li2O2", "space_group": "P6_3/mmc", "share_of_atoms": 0.167, "formation_energy_eV_per_atom": -1.528, "structure_is_from": "the Materials Project"}], "energy_above_that_mixture_meV_per_atom": 19}, "structure": {"cell": {"a": 5.222, "b": 9.022, "c": 5.082, "beta": 110.36}, "sites": [["Li", "2a", 0, 0, 0], ["Li", "4g", 0, 0.3349, 0], ["Zn", "4h", 0, 0.1672, 0.5], ["Pt", "2d", 0, 0.5, 0.5], ["O", "4i", 0.2603, 0, 0.7315], ["O", "8j", 0.2372, 0.341, 0.736]], "relaxed_in": "r²SCAN", "before_relaxation": {"source": "a calculated one from the Alexandria database", "space_group": "C2/m", "cell": {"a": 5.312, "b": 9.176, "c": 5.16, "beta": 110.55}, "sites": [["Li", "2a", 0, 0, 0], ["Li", "4g", 0, 0.3346, 0], ["Zn", "4h", 0, 0.1676, 0.5], ["Pt", "2d", 0, 0.5, 0.5], ["O", "4i", 0.2613, 0, 0.73], ["O", "8j", 0.237, 0.3413, 0.7366]]}}, "notes_on_the_results": {"notes": ["Through its 6 O, each Li shares edges with 6 Li, 4 Zn and 2 Pt, and corners with 4 Zn and 2 Pt. Through its 6 O, Zn shares edges with 6 Li, 3 Zn and 3 Pt, and corners with 6 Li. Through its 6 O, Pt shares edges with 6 Li and 6 Zn, and corners with 6 Li.", "Its Fermi level lies about 0.4 eV below a gap of about 2.5 eV, with 1 hole between them for every 12 atoms.", "Spin–orbit coupling takes its largest spin moment from 0.25 to 0.17 μB."]}, "run_times": {"relaxation_and_ground_state": ["The learned potential PET-MAD, first guess at the structure, which DFT may not use (12 atoms): 12 s on 4 vCPUs (Intel Xeon).", "Our DFT code, r²SCAN single point, 2 runs (12 atoms): 14 s (100 k-points, spin-polarised) and 19 s (294 k-points, light settings) on 4 vCPUs (Intel Xeon).", "Our DFT code, r²SCAN single point, 12 runs (spin-polarised): from 7 s (12 atoms, 294 k-points, light settings) to 43 s (24 atoms, 432 k-points) on 16 vCPUs, summing to 3.7 min.", "Our DFT code, r²SCAN relaxation, 2 runs (spin-polarised, 5 steps): 23 s (12 atoms, 336 k-points) and 60 s (24 atoms, 432 k-points) on 16 vCPUs (Intel Xeon).", "Our DFT code, r²SCAN single point with band energies, 3 runs (12 atoms, 864 k-points, spin-polarised): from 33 s (bands at 72 k-points) to 41 s (bands at 44 k-points) on 16 vCPUs (Intel Xeon), summing to 1.9 min.", "Our DFT code, r²SCAN single point with density of states (12 atoms, 180 k-points, 1,440-point k-mesh for the density of states, spin-polarised): 36 s on 16 vCPUs (Intel Xeon).", "Our DFT code, r²SCAN+SOC single point with density of states (12 atoms, 180 k-points, 1,440-point k-mesh for the density of states): 67 s on 16 vCPUs (Intel Xeon).", "Together these used 2.4 vCPU-hours."]}}